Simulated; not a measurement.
{"formula": "Fe4O5F3", "space_group": "P1", "property": "orbital make-up of the electronic states", "method": {"name": "r²SCAN+U (U = 2.5 eV on Fe), with Löwdin's projections of the states", "program": "our DFT code", "known_error": "In our tests on eleven compounds of Cr to Ni, VASP's U, which acts on other orbitals than our DFT code's, gave the d states 1 to 9 points more of the valence edge, in one made the lowest empty state another band's, and moved the d states' centre up by up to 0.4 eV and the anion's p down by up to 0.6 in the five where those were compared, while another choice of orbitals often changes a share by 10 to 60% of itself."}, "notes": ["Our DFT code projects the states on free atoms' orbitals, made orthogonal by Löwdin's method, and our own script averages over energy, so counts and shares are approximate.", "A shell's centre is the mean energy of the middle 80% of its filled states, over all its element's atoms, and its marks are the means around their 10% and 90% points. Its count includes its share of the bonds, so a formally empty shell has one too.", "What a shell has below the lowest energy that is counted, as in the 2s bands of N, O and F, is left out, so its count can be short.", "Energies are from the valence-band top, and states are counted down to −12 eV. A shell may have gaps between its marks, so its centre is a mean and needn't be a level. Weight in a distant band can pull a mark far out, and the centre too.", "The U lowers the filled states of the shell that it acts on and raises the empty ones, so these figures depend on its size.", "The shares of the highest filled and the lowest empty state are means over any states that are degenerate with them. Those within 0.3 eV can differ, since a flatter band nearby can outweigh that state.", "The rest of the states lies in shells that aren't named, such as most elements' outer s, or in no orbital, as between the atoms. Most metals' empty p shells aren't projected on, so their neighbours' counts and shares take in part of that weight.", "The remaining notes are on the crystal's structure and ground state.", "In our tests on oxides, the gap in r²SCAN with a U missed measured ones by 0.5 eV on average, and was about as often too wide as too narrow.", "r²SCAN+U can choose the wrong magnetic order, or give one to a crystal that really has none."], "caution": "The crystal's structure or ground state is in some doubt; see the notes after the results.", "values": {"filled_shells": {"Fe 3d": {"electrons_per_atom": 5.6, "centre_eV": -5.78, "lower_mark_eV": -7.4, "upper_mark_eV": -1.9}, "O 2p": {"electrons_per_atom": 5.1, "centre_eV": -2.7, "lower_mark_eV": -6.2, "upper_mark_eV": -0.7}, "F 2p": {"electrons_per_atom": 5.7, "centre_eV": -4.67, "lower_mark_eV": -6.9, "upper_mark_eV": -2.6}}, "shares_within_0.3_eV_of_the_valence_band_top_percent": {"O 2p": 69, "Fe 3d": 24, "F 2p": 4, "the rest": 3}, "shares_within_0.3_eV_of_the_conduction_band_bottom_percent": {"O 2p": 54, "Fe 3d": 39, "F 2p": 1, "the rest": 6}, "shares_of_the_highest_filled_state_percent": {"O 2p": 65, "Fe 3d": 30, "F 2p": 3, "the rest": 1}, "shares_of_the_lowest_empty_state_percent": {"O 2p": 59, "Fe 3d": 33, "F 2p": 1, "the rest": 7}}, "structure": {"cell": {"a": 4.654, "b": 5.968, "c": 9.317, "alpha": 89.34, "beta": 85.74, "gamma": 89.21}, "sites": [["Fe", "1a", 0, 0, 0], ["Fe", "1a", 0.0025, 0.5045, 0.5139], ["Fe", "1a", 0.0125, 0.9912, 0.5096], ["Fe", "1a", 0.4546, 0.7538, 0.2364], ["Fe", "1a", 0.4787, 0.7526, 0.7307], ["Fe", "1a", 0.4996, 0.2524, 0.2576], ["Fe", "1a", 0.5494, 0.2353, 0.7687], ["Fe", "1a", 0.9715, 0.5, 0.0129], ["O", "1a", 0.1655, 0.758, 0.0942], ["O", "1a", 0.2015, 0.7446, 0.595], ["O", "1a", 0.2958, 0.4868, 0.3488], ["O", "1a", 0.2886, -0.004, 0.8572], ["O", "1a", 0.3074, 0.0142, 0.3475], ["O", "1a", 0.6809, 0.4939, 0.1625], ["O", "1a", 0.7016, 0.0117, 0.1543], ["O", "1a", 0.6978, 0.4916, 0.6597], ["O", "1a", 0.7044, -0.0027, 0.6533], ["O", "1a", 0.8197, 0.2419, 0.9152], ["F", "1a", 0.204, 0.2569, 0.1007], ["F", "1a", 0.2018, 0.2458, 0.6059], ["F", "1a", 0.2953, 0.4962, 0.8568], ["F", "1a", 0.7804, 0.7415, 0.9044], ["F", "1a", 0.8069, 0.751, 0.4033], ["F", "1a", 0.8066, 0.2497, 0.4094]], "relaxed_in": "r²SCAN+U (U = 2.5 eV on Fe)", "starting_structure": "a calculated one from the Materials Project"}, "ground_state": {"method": "r²SCAN+U", "program": "our DFT code", "energy_above_hull_meV_per_atom": 74, "magnetic_order": "ferrimagnetic"}, "notes_on_the_results": {"notes": ["The remaining notes are on the crystal's structure and ground state.", "Another structure of this formula, one from the Materials Project in space group Amm2, lies 8 meV per atom below the crystal.", "The electrons with a U may settle in several states, and this is the lowest that a search found in this cell."]}, "run_times": {"this_property": ["Our DFT code, r²SCAN+U single point with density of states (24 atoms, 140 k-points, 720-point k-mesh for the density of states, spin-polarised): 12 min on 16 vCPUs (AMD EPYC)."]}}